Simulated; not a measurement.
{"formula": "BN", "space_group": "P6_3/mmc", "property": "a dopant's or impurity's charge states, levels and formation energy", "of": {"defect": "V on B's site"}, "series": ["Guests on B's site in BN (P6_3/mmc)", "V on B's site in different crystals"], "results": {"r²SCAN+rVV10": {"method": {"name": "r²SCAN+rVV10 supercell at one k-point, searched from several starting structures in PBEsol, corrected for its size, and set against HSE06's band edges, with the energies of the states that are stable or nearly so from a larger supercell of 200 atoms", "program": "VASP 6.6.1 for the supercells and the alignment of the band edges, and our DFT code for the host's permittivities, gap in HSE06 and competing phases, with our own scripts for the search, the relaxations and the size correction", "known_error": "As it's run here, against 45 measured levels of 3d metals on a site (19 in Si or Ge), this method was 0.21 eV off on average, or 17% of the gap (101% at worst), and mostly too high, where guessing mid-gap is 24% off. Any that it didn't find in the gap (8) count as at its edge. That missed our pass mark, since it often mistook the change from one guest to another. As it's run here, 30 levels of 3d metals were 0.19 eV from measured ones on average, or 22% of their mean depth, and mostly too high. Any that it didn't find in the gap (1) count as at its edge. The tests of the method as it's run here weren't blind: the calculation, and our rules for which values count, were refined after results on those cases had been seen, though nothing was fitted to them. With earlier builds and no larger supercell, a blind test passed our mark on 28 levels of Ti to Cu, nearly all in tetrahedral semiconductors, whose depths were 0.18 eV from measured ones on average (21% of the mean depth), though both in gaps of over 3.5 eV were 0.8 eV too high. Formation energies were checked only for 8 interstitial 3d metals in Si, and were 0.43 eV (16%) from measured ones on average, and mostly too low.", "formation_energies": "They are VASP's, all lowered by 0.16 eV, which is our DFT code's difference from it on single points at a charge of 0, each with its own elements. That is because VASP's PAW files here are lighter."}, "values": {"host_band_gap_in_HSE06_eV": 5.51, "stable_charges": [2, 1, 0, -1], "transition_levels": [{"charges": "+2/+1", "above_valence_band_eV": 0.63, "below_conduction_band_eV": 4.88}, {"charges": "+1/0", "above_valence_band_eV": 2.23, "below_conduction_band_eV": 3.28}, {"charges": "0/-1", "above_valence_band_eV": 4.49, "below_conduction_band_eV": 1.03}], "formation_energy_with_fermi_level_at_valence_band_top_eV": {"+2": 1.19, "+1": 1.82, "0": 4.05, "-1": 8.54, "-2": 14.14}, "formation_energy_with_fermi_level_in_mid_gap_eV": 4.05, "growth_for_these_energies": {"favours_the_defect": "most", "chemical_potentials_from_elements_at_0_K_eV": {"V": -0.96, "B": -0.9}, "in_equilibrium_with": ["solid VN from the Materials Project"]}, "unpaired_electrons": {"+2": 0, "+1": 1, "0": 2, "-1": 3}, "capture_of_a_carrier": {"charge_before": 1, "captures": "electron", "zero_phonon_line_eV": 3.28, "relaxation_energy_eV": 0.42, "mean_phonon_energy_meV": 135, "huang_rhys_factor": 3.1, "classical_barrier_to_nonradiative_capture_eV": 4.85, "emission_peak_if_radiative_eV": 2.86, "emission_width_at_300_K_eV": 0.56}}, "bader_charges": {"method": "Bader's partition of r²SCAN+rVV10's density in our DFT code, on VASP's structures and spins, in units of e. They are usually much smaller than formal charges.", "by_the_cell's_charge": {"+2": {"guest": 2.0, "atom_that_it_replaces": 2.31, "nearest_neighbours": [{"element": "N", "count": 4, "mean_charge": -1.91, "in_the_perfect_crystal": -2.31}]}, "+1": {"guest": 1.86, "atom_that_it_replaces": 2.31, "nearest_neighbours": [{"element": "N", "count": 4, "mean_charge": -2.03, "in_the_perfect_crystal": -2.31}]}, "0": {"guest": 1.66, "atom_that_it_replaces": 2.31, "nearest_neighbours": [{"element": "N", "count": 4, "mean_charge": -2.13, "in_the_perfect_crystal": -2.31}]}, "−1": {"guest": 1.46, "atom_that_it_replaces": 2.31, "nearest_neighbours": [{"element": "N", "count": 4, "mean_charge": -2.2, "in_the_perfect_crystal": -2.31}]}}}, "second_code": {"method": "Our DFT code repeated the stable states in r²SCAN+rVV10 as single points on VASP's structures and spins, with its own PAW files and its own energies of the elements. It then searched each for a lower electronic state, with the spin free and the atoms held. The structures, the band edges, any change in a larger supercell and any hydrogen-like estimate are taken from the first calculation, so those aren't checked.", "levels_above_valence_band": {"(+2/+1)": {"VASP_eV": 0.63, "dft_eV": 0.66, "difference_as_percent_of_the_gap": 0.5}, "(+1/0)": {"VASP_eV": 2.23, "dft_eV": 2.25, "difference_as_percent_of_the_gap": 0.4}, "(0/−1)": {"VASP_eV": 4.49, "dft_eV": 4.51, "difference_as_percent_of_the_gap": 0.5}}, "formation_energy_from_the_elements_in_mid_gap": {"VASP_eV": 4.14, "dft_eV": 3.99, "difference_as_percent": -3.8}, "search_by_charge": {"+2": "It found no state more than 0.05 eV lower.", "+1": "It found no state more than 0.05 eV lower.", "0": "It found no state more than 0.05 eV lower.", "−1": "It found no state more than 0.05 eV lower."}}, "g0w0": {"method": "Our DFT code ran G₀W₀ from r²SCAN, without spin–orbit coupling, on the host's own cell, with a k-mesh of 6×6×2, and on the defect's closed shells, with the supercell's 96 sites and one k-point. A closed shell's quasiparticle gives the level with the atoms held, and our own code corrects that for the cell's size, taking its charge as a point. VASP's energy of the relaxation that follows is added where an electron leaves, and subtracted where one arrives. A level that takes several electrons at once is the mean of its steps. These levels weren't converged in the cell's size or checked against measurements, and a d or f level can depend strongly on the functional from which G₀W₀ starts.", "host's_gap_eV": 6.34, "levels": {"(+2/+1)": {"r²SCAN+rVV10's_level_as_percent_of_HSE06's_gap": 11, "G₀W₀'s_level_above_its_valence_band_eV": 0.73, "as_percent_of_its_gap": 11, "steps": [{"from_charge": 2, "to_charge": 1, "G₀W₀'s_level_with_the_atoms_held_eV": 1.27, "r²SCAN+rVV10's_relaxation_energy_eV": 0.53, "change_in_a_larger_supercell_eV": -0.01}]}}}}, "HSE06": {"method": {"name": "HSE06 supercell at one k-point, with the atoms relaxed from where r²SCAN+rVV10 left them after a search in PBEsol, and corrected for its size, with r²SCAN+rVV10's changes of energy in a larger supercell of 200 atoms", "program": "Our DFT code, after the semilocal runs in VASP 6.6.1, with our own scripts for the search, the relaxations and the size correction", "known_error": "As it's run here, against 45 measured levels of 3d metals on a site (19 in Si or Ge), this method was 0.18 eV off on average, or 16% of the gap (101% at worst), where guessing mid-gap is 24% off. Any that it didn't find in the gap (7) count as at its edge. That missed our pass mark, since it often mistook the change from one guest to another. As it's run here, 30 levels of 3d metals were 0.18 eV from measured ones on average, or 21% of their mean depth. Any that it didn't find in the gap (5) count as at its edge. The tests of the method as it's run here weren't blind: the calculation, and our rules for which values count, were refined after results on those cases had been seen, though nothing was fitted to them."}, "values": {"host_band_gap_eV": 5.51, "stable_charges": [2, 1, 0, -1], "transition_levels": [{"charges": "+2/+1", "above_valence_band_eV": 0.23, "below_conduction_band_eV": 5.28}, {"charges": "+1/0", "above_valence_band_eV": 2.02, "below_conduction_band_eV": 3.49}, {"charges": "0/-1", "above_valence_band_eV": 4.59, "below_conduction_band_eV": 0.92}]}}, "DD-RSH-CAM": {"method": {"name": "DD-RSH-CAM supercell at one k-point, with the atoms relaxed from where r²SCAN+rVV10 left them after a search in PBEsol, and corrected for its size, with r²SCAN+rVV10's changes of energy in a larger supercell of 200 atoms", "program": "Our DFT code, after the semilocal runs in VASP 6.6.1, with our own scripts for the search, the relaxations and the size correction", "known_error": "As it's run here, against 42 measured levels of 3d metals on a site (19 in Si or Ge), this method was 0.23 eV off on average, or 19% of the gap (89% at worst), where guessing mid-gap is 24% off. Any that it didn't find in the gap (7) count as at its edge. That missed our pass mark, since it often mistook the change from one guest to another. It gave no value for 3 more. As it's run here, 27 levels of 3d metals were 0.44 eV from measured ones on average, or 51% of their mean depth. We count that as a miss. Any that it didn't find in the gap (7) count as at its edge. It gave no value for 3 more, which may be the harder ones. The tests of the method as it's run here weren't blind: the calculation, and our rules for which values count, were refined after results on those cases had been seen, though nothing was fitted to them."}, "values": {"host_band_gap_eV": 6.73, "stable_charges": [2, 1, 0, -1, -2], "transition_levels": [{"charges": "+2/+1", "above_valence_band_eV": 0.32, "below_conduction_band_eV": 6.41}, {"charges": "+1/0", "above_valence_band_eV": 2.22, "below_conduction_band_eV": 4.51}, {"charges": "0/-1", "above_valence_band_eV": 5.39, "below_conduction_band_eV": 1.34}, {"charges": "-1/-2", "above_valence_band_eV": 6.45, "below_conduction_band_eV": 0.28}], "capture_of_a_carrier": {"charge_before": 1, "captures": "electron", "zero_phonon_line_eV": 4.51, "relaxation_energy_eV": 0.6, "mean_phonon_energy_meV": 138, "huang_rhys_factor": 4.4, "classical_barrier_to_nonradiative_capture_eV": 6.32, "emission_peak_if_radiative_eV": 3.91, "emission_width_at_300_K_eV": 0.68}}}}, "formation_energy_from_the_elements_in_mid_gap": {"about": "The guest comes from its element at 0 K, and any atom that it replaces returns to its own, so no compound limits their chemical potentials. The Fermi level is in the middle of HSE06's gap, and each method has its own lowest charge there. The elements have r²SCAN's structures and magnetic orders in each method, but for weak moments and moves worth under 0.05 eV, and any change that r²SCAN found in a larger supercell is added in each. Unless it's noted otherwise, the r²SCAN and rev-vdW-DF2 values are VASP's, shifted by our DFT code's difference from it on single points in r²SCAN. The HSE06 value comes from the same code and supercells as its levels, with no dispersion forces. The rev-vdW-DF2 value comes from single points in VASP on r²SCAN's structures and spins, at each charge within 0.5 eV of the lowest in r²SCAN. HSE06's and rev-vdW-DF2's formation energies haven't been checked against measurements. HSE06's value rests on elemental V, and a hybrid is poorly suited to a metal with partly filled d bands.", "r²SCAN+rVV10": {"program": "VASP, shifted towards our DFT code", "charge": 0, "energy_eV": 3.99}, "HSE06": {"program": "our DFT code", "charge": 0, "energy_eV": 3.46, "by_charge_with_fermi_level_at_valence_band_top_eV": {"+2": 1.21, "+1": 1.44, "0": 3.46, "−1": 8.05}}, "rev-vdW-DF2": {"program": "VASP, shifted towards our DFT code", "charge": 0, "energy_eV": 4.41}, "agreement": {"on_the_sign": "they agree", "spread_eV": 0.95, "spread_as_percent_of_the_mean_size": 24}}, "explaining_quantities": {"about": "These are for the first supercell, and the charges that came out stable, except those whose energy is only an estimate. Each functional relaxes from the last one's structure, and stops once it's predicted to gain under 8 meV more (16 in r²SCAN, after its first step), so distances may be a few hundredths of an Å off its own minimum, or still the last one's. One k-point can split bonds that should be equal, by as much as 6% for a soft centre in a narrow gap, and so a splitting of that size doesn't show a real distortion. A guest's move off its site may be false too. Orbitals are Kohn–Sham ones at the supercell's one k-point, which misses the band edges, and count from that functional's own valence-band top with no correction for the cell's charge, so they aren't transition levels. The nearest atoms needn't all be bonded.", "host_band_edges_on_r²SCAN+rVV10's_structure_with_the_mean_potentials_aligned": {"r²SCAN+rVV10": {"valence_band_top_eV": 0.0, "conduction_band_bottom_eV": 4.76}, "HSE06": {"valence_band_top_eV": -0.55, "conduction_band_bottom_eV": 4.96}}, "host_static_permittivity_in_r²SCAN_principal_values": [3.2, 6.3, 6.3], "r²SCAN+rVV10": {"moments_and_shares": "within VASP's atomic spheres", "nearest_atoms_of_the_replaced_atom_Å": {"N": [1.44, 1.44, 1.44]}, "by_charge": {"+2": {"nearest_atoms_Å": {"N": [1.74, 1.74, 1.74, 2.12]}, "guest_off_its_site_Å": 0.9, "largest_move_of_a_host_atom_Å": 0.25, "the_cell's_moment_μB": 0, "highest_filled_orbital": {"eV": -0.18, "percent_on_the_guest": 1}, "lowest_empty_orbital": {"eV": 1.26, "percent_on_the_guest": 78}}, "+1": {"nearest_atoms_Å": {"N": [1.79, 1.81, 1.82, 2.15]}, "guest_off_its_site_Å": 1.03, "largest_move_of_a_host_atom_Å": 0.24, "the_cell's_moment_μB": 1, "moment_on_the_guest_μB": 0.97, "highest_filled_orbital": {"eV": 1.17, "percent_on_the_guest": 76}, "lowest_empty_orbital": {"eV": 1.9, "percent_on_the_guest": 80}}, "0": {"nearest_atoms_Å": {"N": [1.86, 1.86, 1.86, 2.19]}, "guest_off_its_site_Å": 1.17, "largest_move_of_a_host_atom_Å": 0.24, "the_cell's_moment_μB": 2, "moment_on_the_guest_μB": 1.7, "highest_filled_orbital": {"eV": 2.17, "percent_on_the_guest": 80}, "lowest_empty_orbital": {"eV": 3.98, "percent_on_the_guest": 81}}, "-1": {"nearest_atoms_Å": {"N": [1.94, 1.94, 1.94, 2.3], "B": [2.39]}, "guest_off_its_site_Å": 1.24, "largest_move_of_a_host_atom_Å": 0.46, "the_cell's_moment_μB": 3, "moment_on_the_guest_μB": 2.24, "highest_filled_orbital": {"eV": 3.29, "percent_on_the_guest": 80}, "lowest_empty_orbital": {"eV": 4.69, "percent_on_the_guest": 36}}}}, "HSE06": {"moments_and_shares": "Hirshfeld's and Voronoi's, in our DFT code", "nearest_atoms_of_the_replaced_atom_Å": {"N": [1.44, 1.44, 1.44]}, "by_charge": {"+2": {"nearest_atoms_Å": {"N": [1.72, 1.72, 1.72, 2.09]}, "guest_off_its_site_Å": 0.88, "largest_move_of_a_host_atom_Å": 0.3, "the_cell's_moment_μB": 0, "highest_filled_orbital": {"eV": -0.18, "percent_on_the_guest": 0}, "lowest_empty_orbital": {"eV": 2.31, "percent_on_the_guest": 64}}, "+1": {"nearest_atoms_Å": {"N": [1.78, 1.8, 1.8, 2.14]}, "guest_off_its_site_Å": 1.01, "largest_move_of_a_host_atom_Å": 0.24, "the_cell's_moment_μB": 1, "moment_on_the_guest_μB": 0.93, "highest_filled_orbital": {"eV": 0.47, "percent_on_the_guest": 46}, "lowest_empty_orbital": {"eV": 3.08, "percent_on_the_guest": 66}}, "0": {"nearest_atoms_Å": {"N": [1.85, 1.85, 1.85, 2.17]}, "guest_off_its_site_Å": 1.12, "largest_move_of_a_host_atom_Å": 0.22, "the_cell's_moment_μB": 2, "moment_on_the_guest_μB": 1.7, "highest_filled_orbital": {"eV": 1.67, "percent_on_the_guest": 61}, "lowest_empty_orbital": {"eV": 5.25, "percent_on_the_guest": 29}}, "-1": {"nearest_atoms_Å": {"N": [1.92, 1.93, 1.93, 2.26], "B": [2.4]}, "guest_off_its_site_Å": 1.2, "largest_move_of_a_host_atom_Å": 0.44, "the_cell's_moment_μB": 3, "moment_on_the_guest_μB": 2.27, "highest_filled_orbital": {"eV": 3.28, "percent_on_the_guest": 51}, "lowest_empty_orbital": {"eV": 5.49, "percent_on_the_guest": 16}}}}, "DD-RSH-CAM": {"moments_and_shares": "Hirshfeld's and Voronoi's, in our DFT code", "nearest_atoms_of_the_replaced_atom_Å": {"N": [1.44, 1.44, 1.44]}, "by_charge": {"+2": {"nearest_atoms_Å": {"N": [1.71, 1.71, 1.71, 2.08]}, "guest_off_its_site_Å": 0.85, "largest_move_of_a_host_atom_Å": 0.34, "the_cell's_moment_μB": 0, "highest_filled_orbital": {"eV": -0.18, "percent_on_the_guest": 0}, "lowest_empty_orbital": {"eV": 3.76, "percent_on_the_guest": 63}}, "+1": {"nearest_atoms_Å": {"N": [1.76, 1.78, 1.78, 2.12]}, "guest_off_its_site_Å": 0.96, "largest_move_of_a_host_atom_Å": 0.24, "the_cell's_moment_μB": 1, "moment_on_the_guest_μB": 0.96, "highest_filled_orbital": {"eV": 0.0, "percent_on_the_guest": 12}, "lowest_empty_orbital": {"eV": 4.58, "percent_on_the_guest": 63}}, "0": {"nearest_atoms_Å": {"N": [1.85, 1.85, 1.85, 2.19]}, "guest_off_its_site_Å": 1.06, "largest_move_of_a_host_atom_Å": 0.2, "the_cell's_moment_μB": 2, "moment_on_the_guest_μB": 1.77, "highest_filled_orbital": {"eV": 0.91, "percent_on_the_guest": 35}, "lowest_empty_orbital": {"eV": 6.55, "percent_on_the_guest": 21}}, "-1": {"nearest_atoms_Å": {"N": [1.94, 1.95, 1.95, 2.27]}, "guest_off_its_site_Å": 1.19, "largest_move_of_a_host_atom_Å": 0.41, "the_cell's_moment_μB": 3, "moment_on_the_guest_μB": 2.44, "highest_filled_orbital": {"eV": 3.05, "percent_on_the_guest": 53}, "lowest_empty_orbital": {"eV": 6.77, "percent_on_the_guest": 11}}, "-2": {"nearest_atoms_Å": {"N": [1.93, 1.95, 1.95, 2.3], "B": [2.19]}, "guest_off_its_site_Å": 1.12, "largest_move_of_a_host_atom_Å": 0.48, "the_cell's_moment_μB": 2, "moment_on_the_guest_μB": 2.02, "highest_filled_orbital": {"eV": 4.09, "percent_on_the_guest": 20}, "lowest_empty_orbital": {"eV": 7.01, "percent_on_the_guest": 6}}}}}, "structure": {"host": {"relaxed_in": "r²SCAN+rVV10", "relaxed_by": "our DFT code", "cell": {"a": 2.501, "c": 6.529}, "sites": [["B", "2c", "1/3", "2/3", 0.25], ["N", "2d", "1/3", "2/3", 0.75]], "starting_structure": "a measured one from the Crystallography Open Database"}, "defect_in_r²SCAN+rVV10": {"supercell_vectors_Å": [[3.751, -6.497, 6.529], [-7.502, 0.0, 6.529], [-5.001, -8.662, 0.0]], "the_16_nearest_atoms_from_the_guest_by_charge_Å": {"+2": [["N", -0.01, 1.57, 0.75], ["N", 1.35, -0.78, 0.77], ["N", -1.36, -0.77, 0.77], ["N", -0.01, 0.01, -2.12], ["B", -1.28, -2.22, 0.91], ["B", 1.28, -2.23, 0.91], ["B", 1.29, 2.23, 0.9], ["B", 2.57, 0.02, 0.9], ["B", -2.58, 0.02, 0.9], ["B", -1.31, 2.23, 0.89], ["B", 1.28, -0.73, -2.35], ["B", -1.29, -0.73, -2.35], ["B", -0.01, 1.5, -2.35], ["N", 0.0, -2.88, 0.92], ["N", 2.5, 1.45, 0.91], ["N", -2.52, 1.46, 0.91]], "+1": [["N", -0.01, 1.59, 0.82], ["N", -1.36, -0.77, 0.92], ["N", 1.34, -0.78, 0.95], ["N", -0.01, 0.02, -2.15], ["B", 1.27, -0.73, -2.29], ["B", -1.29, -0.72, -2.29], ["B", -1.28, -2.19, 1.03], ["B", 1.27, -2.2, 1.03], ["B", 2.54, 0.01, 1.05], ["B", 1.26, 2.22, 1.02], ["B", -0.01, 1.5, -2.31], ["B", -2.55, 0.02, 1.04], ["B", -1.29, 2.23, 1.0], ["N", -0.01, -2.88, 1.02], ["N", 2.49, 1.46, 1.04], ["N", -2.51, 1.46, 1.03]], "0": [["N", -1.36, -0.78, -1.0], ["N", 0.0, 1.58, -0.98], ["N", 1.37, -0.79, -0.98], ["N", 0.01, 0.0, 2.19], ["B", -1.27, -0.73, 2.22], ["B", 1.28, -0.73, 2.22], ["B", 0.01, 1.48, 2.22], ["B", -1.27, -2.18, -1.17], ["B", 1.29, -2.19, -1.14], ["B", -2.53, -0.01, -1.14], ["B", -1.25, 2.21, -1.14], ["B", 2.54, -0.01, -1.13], ["B", 1.25, 2.2, -1.15], ["N", 0.0, -2.88, -1.15], ["N", -2.5, 1.45, -1.13], ["N", 2.5, 1.45, -1.14]], "-1": [["N", 0.29, 1.76, -0.74], ["N", -1.01, -0.58, -1.55], ["N", 1.67, -0.62, -0.76], ["N", 0.34, 0.2, 2.27], ["B", -0.93, -0.54, 2.14], ["B", -2.2, 0.17, -1.41], ["B", -0.96, -1.98, -1.43], ["B", -0.92, 2.38, -1.08], ["B", 1.6, -1.98, -1.1], ["B", 1.59, -0.54, 2.21], ["B", 0.33, 1.65, 2.22], ["N", -2.18, 1.63, -1.21], ["N", 0.32, -2.7, -1.24], ["B", 1.54, 2.36, -0.97], ["B", 2.82, 0.16, -0.96], ["N", -0.93, -1.99, 2.14]]}}}, "notes": {"on all the methods": ["Charges from +2 to −4 were calculated, in a supercell of 96 atoms whose images lie 9.9 Å apart. There, at one mean-value k-point, away from Γ, VASP relaxed 67 defect structures with PBEsol, and then, with r²SCAN+rVV10, the best at each charge that the defect held. A relaxation stops, often at its first step in the second functional, once it is predicted to gain under 4 meV more in the first or 8 meV in the second (16 after its first step), and that gain is counted. One that runs out of steps may have up to 50 meV left. The size correction (after Kumagai and Oba) uses a static permittivity of 3.2 to 6.3 by axis. Of the structures in PBEsol, 28 began from random distortions, at charges of +2, +1, 0, −1 and −2. Where PBEsol left other forms near the best there, the lowest few were relaxed in r²SCAN+rVV10 too. Last, two in PBEsol began from the best structure of a nearby charge. That stage found no clearly lower state that is counted.", "Only the nearest neighbours are listed, so longer bonds may be left out.", "Every value leaves out spin–orbit coupling, which in r²SCAN+rVV10 hardly changes the host's gap.", "The host was relaxed with its symmetry kept. On a coarser k-mesh that both codes took, VASP's gap with the supercell's PAW files differs from our DFT code's in HSE06 by −0.008 eV (−0.1%), and in DD-RSH-CAM by −0.008 eV (−0.1%).", "DD-RSH-CAM's share of exact exchange comes from the electronic permittivity in r²SCAN, and wasn't made self-consistent. Fitted to the screening in the random-phase approximation on r²SCAN's bands, its inverse range is 1.42 Å⁻¹.", "The search can still miss a lower structure. In 91 settled defects of a random sample, twelve further random starting structures at each charge that they held lowered the least energy at some Fermi level by over 0.1 eV in 11, in r²SCAN's first supercell. The median of those falls was 0.4 eV (17% of the gap), and the largest 1.9 eV. Counting unstable charges too, 27 of 424 states fell by over 0.1 eV. This record's values include no such further random structures.", "To scale any error here, 0.1 eV is 1.8% of this crystal's gap in HSE06. The tests and other runs of ours that the methods' notes cite mostly used earlier builds of the programs."], "on r²SCAN+rVV10": ["Aligned by the mean electrostatic potential, HSE06's valence-band top lies 0.55 eV below r²SCAN+rVV10's, and its conduction-band bottom 0.21 eV above r²SCAN+rVV10's, whose gap is 4.76 eV with the supercell's settings. Unless it is said below, a deep level stays put while those edges move, so its depth changes by that edge's shift.", "With r²SCAN+rVV10, VASP also relaxed the states that are stable or nearly so in a larger supercell, of 200 atoms whose images lie 12.5 Å apart, and corrected them likewise. That changed their energies by 0.00 eV at +2, −0.02 eV at +1, +0.01 eV at 0, 0.00 eV at −1 and −0.08 eV at −2. The results include those changes, while the structures and the relaxation that follows a capture are the first cell's. Any other charge takes the change of the nearest one that was repeated. Counting from the valence-band top, the first cell alone gave (+2/+1) at 0.64 eV; (+1/0) at 2.21 eV; (0/−1) at 4.49 eV.", "At a charge of +2, it has 4 N at 1.74 to 2.12 Å, where B had 3 N at 1.44 Å, and lies 0.9 Å off the site. At a charge of +1, with one unpaired electron and 85% of the atoms' spin on one V, it has 4 N at 1.79 to 2.15 Å, where B had 3 N at 1.44 Å, and lies 1.0 Å off the site. At a charge of 0, with two unpaired electrons and 89% of the atoms' spin on one V, it has 4 N at 1.86 to 2.19 Å, where B had 3 N at 1.44 Å, and lies 1.2 Å off the site. At a charge of −1, with three unpaired electrons and 85% of the atoms' spin on one V, it has 4 N at 1.94 to 2.30 Å, where B had 3 N at 1.44 Å, and lies 1.2 Å off the site.", "At a charge of +1 the defect can capture an electron from the conduction-band bottom, which frees 3.28 eV. The atoms then move, by 1.3 amu^½ Å in mass-weighted distance, and give 0.42 eV to phonons, so the emission peaks at 2.86 eV. Of that relaxation, 0.13 eV is the correction for the cell's size, mostly for the ions' polarisation beyond it. The motion and its forces are only those within the cell. By the forces that set off that motion, the phonons' mean energy is 135 meV, and so the Huang–Rhys factor is 3.1. That makes the band 0.56 eV wide at half its height in the cold, and 0.56 eV at 300 K. The two states' parabolas cross 4.9 eV up, which is the classical barrier to capture without light. Any error in HSE06's gap passes into these energies. Stiff modes rule the phonons' mean energy, so the Huang–Rhys factor is a lower bound. This isn't the light of a transition within V's own d or f shells, which wasn't calculated. In our tests of an earlier version of this method in GaN, emission peaks were 0.15 to 0.9 eV too low, or 4 to 26% of its gap.", "Each layer's mean position in its plane was held, since in a supercell one defect can make whole layers slide, as it couldn't in a large crystal. Where V has a partly filled d or f shell, its levels are less sure, since r²SCAN misplaces such a shell.", "With the Fermi level at the valence-band top, the formation energy is 20.79 eV at a charge of −3 and 27.90 eV at −4. By these runs those charges are never stable, and in a larger cell the defect may not keep them.", "N₂ is taken as no richer than at 1000 K and 1 bar, and all else is at 0 K.", "The supercell's shape and volume were held, and the strain around this V reaches its images, so the formation energies may be too high or too low.", "The size correction reaches 1.7 eV in the first supercell, so the energy at a charge of +2 is less sure. HSE06 often makes so wide a gap too narrow, by a few tenths of an eV or, in the widest, by over 2 eV, so levels may lie further from one edge or both than is given, and one just inside the true gap may be missed. The edges' error also passes into the formation energies of charged states, and of those with a shallow or localised carrier.", "The chemical potentials rest on energies at 0 K in r²SCAN+rVV10, by our DFT code, of the elements, the host and any competing phases, each relaxed within its symmetry and searched for lower magnetic states in small cells. Those phases were picked from lists of known and predicted crystals by earlier calculations and learned potentials' estimates, so one may have been missed. Unmeasured cells that seem to be only the host with a little of the guest weren't counted.", "The formation energy depends only on the difference between the two chemical potentials, and other pairs may give the same."], "on HSE06": ["Our DFT code then relaxed the perfect cell and nine of the defect's structures in HSE06, on the same lattice but without dispersion forces. The perfect cell's atoms hardly moved. The valence-band top is the perfect cell's highest level, moved by HSE06's step from its k-point to the true top, and the gap of 5.5 eV is HSE06's by our DFT code.", "At each structure's end our DFT code searched for a lower electronic state, with the net spin free. The atoms were held in that search, so it can miss a state that is lower only once they have moved. For the states that count it found none more than 0.03 eV lower.", "With r²SCAN+rVV10, VASP also relaxed the states that are stable or nearly so in a larger supercell, of 200 atoms whose images lie 12.5 Å apart, and corrected them likewise. That changed their energies by 0.00 eV at +2, −0.02 eV at +1, +0.01 eV at 0, 0.00 eV at −1 and −0.08 eV at −2. HSE06 wasn't run in that cell, and its energies at those charges are given the same changes. Any other charge takes the change of the nearest one that was repeated.", "Counting from the valence-band top, the study from r²SCAN+rVV10's energies, in the same gap, has (+2/+1) at 0.63 eV; (+1/0) at 2.23 eV; (0/−1) at 4.48 eV.", "At a charge of +2, it has 4 N at 1.72 to 2.09 Å, where B had 3 N at 1.44 Å, and lies 0.9 Å off the site. At a charge of +1, with one unpaired electron and 91% of the atoms' spin on one V, it has 4 N at 1.78 to 2.14 Å, where B had 3 N at 1.44 Å, and lies 1.0 Å off the site. At a charge of 0, with two unpaired electrons and 85% of the atoms' spin on one V, it has 4 N at 1.85 to 2.17 Å, where B had 3 N at 1.44 Å, and lies 1.1 Å off the site. At a charge of −1, with three unpaired electrons and 76% of the atoms' spin on one V, it has 4 N at 1.92 to 2.26 Å, where B had 3 N at 1.44 Å, and lies 1.2 Å off the site.", "The defect's own relaxation in HSE06 gained 0.04 eV at +2, 0.03 eV at +1, 0.02 eV at 0, 0.02 eV at −1, 0.03 eV at −2, 0.01 eV at −3 and 0.03 eV at −4.", "Of that relaxation, 0.13 eV is the correction for the cell's size, mostly for the ions' polarisation beyond it. The motion and its forces are only those within the cell. That makes the band 0.59 eV wide at half its height in the cold, and 0.59 eV at 300 K. The two states' parabolas cross 5.1 eV up, which is the classical barrier to capture without light. Any error in HSE06's gap passes into these energies. Stiff modes rule the phonons' mean energy, so the Huang–Rhys factor is a lower bound. This isn't the light of a transition within V's own d or f shells, which wasn't calculated. This hybrid's light, as it's calculated here, wasn't checked against measurement.", "Each layer's mean position in its plane was held, since in a supercell one defect can make whole layers slide, as it couldn't in a large crystal. Where V has a partly filled d or f shell, its levels are less sure, since its starting structures and spins come from semilocal functionals, and a hybrid too can misplace such a shell. That near the valence-band top, and at so high a charge, (+2/+1) may not lie in the gap at all, given the error of the correction for the cell's size.", "HSE06 often makes so wide a gap too narrow, by a few tenths of an eV or, in the widest, by over 2 eV, so levels may lie further from one edge or both than is given, and one just inside the true gap may be missed."], "on DD-RSH-CAM": ["Our DFT code then relaxed the perfect cell and eleven of the defect's structures in DD-RSH-CAM, on the same lattice but without dispersion forces. The perfect cell's atoms hardly moved. The valence-band top is the perfect cell's highest level, moved by DD-RSH-CAM's step from its k-point to the true top, and the gap of 6.7 eV is DD-RSH-CAM's by our DFT code. DD-RSH-CAM's share of exact exchange falls from 100% at short range to 26% at long range, which is the inverse of the crystal's electronic permittivity, and is half way between at 0.3 Å.", "At each structure's end our DFT code searched for a lower electronic state, with the net spin free. The atoms were held in that search, so it can miss a state that is lower only once they have moved. At a charge of −3 the state that counts is that search's, with three unpaired electrons, and lies 0.64 eV below the state with one unpaired electron from which the search began, which is part of its gain on relaxing.", "With r²SCAN+rVV10, VASP also relaxed the states that are stable or nearly so in a larger supercell, of 200 atoms whose images lie 12.5 Å apart, and corrected them likewise. That changed their energies by 0.00 eV at +2, −0.02 eV at +1, +0.01 eV at 0, 0.00 eV at −1 and −0.08 eV at −2. DD-RSH-CAM wasn't run in that cell, and its energies at those charges are given the same changes. Any other charge takes the change of the nearest one that was repeated.", "As the Fermi level rises through the gap, the defect's charge goes from +2 to +1, then 0, then −1, then −2. (+2/+1) lies 0.32 eV above the valence-band top and 6.41 eV below the conduction-band bottom. (+1/0) lies 2.22 eV above the valence-band top and 4.51 eV below the conduction-band bottom. (0/−1) lies 5.39 eV above the valence-band top and 1.34 eV below the conduction-band bottom. (−1/−2) lies 6.45 eV above the valence-band top and 0.28 eV below the conduction-band bottom.", "Counting from the valence-band top, the study from r²SCAN+rVV10's energies, in HSE06's gap of 5.5 eV, has (+2/+1) at 0.63 eV; (+1/0) at 2.23 eV; (0/−1) at 4.48 eV. That puts (+2/+1) 4.88 eV, (+1/0) 3.28 eV and (0/−1) 1.03 eV below HSE06's conduction-band bottom.", "At a charge of +2, it has 4 N at 1.71 to 2.08 Å, where B had 3 N at 1.44 Å, and lies 0.8 Å off the site. At a charge of +1, with one unpaired electron and 92% of the atoms' spin on one V, it has 4 N at 1.76 to 2.12 Å, where B had 3 N at 1.44 Å, and lies 1.0 Å off the site. At a charge of 0, with two unpaired electrons and 89% of the atoms' spin on one V, it has 4 N at 1.85 to 2.19 Å, where B had 3 N at 1.44 Å, and lies 1.1 Å off the site. At a charge of −1, with three unpaired electrons and 81% of the atoms' spin on one V, it has 4 N at 1.94 to 2.27 Å, where B had 3 N at 1.44 Å, and lies 1.2 Å off the site. At a charge of −2, with two unpaired electrons and 82% of the atoms' spin on one V, it has 4 N at 1.93 to 2.30 Å and 1 B at 2.19 Å, where B had 3 N at 1.44 Å, and lies 1.1 Å off the site.", "The defect's own relaxation in DD-RSH-CAM gained 0.10 eV at +2, 0.07 eV at +1, 0.08 eV at 0, 0.07 eV at −1, 0.07 eV at −2, 0.75 eV at −3 and 0.12 eV at −4.", "At a charge of +1 the defect can capture an electron from the conduction-band bottom, which frees 4.51 eV. The atoms then move, by 1.3 amu^½ Å in mass-weighted distance, and give 0.60 eV to phonons, so the emission peaks at 3.91 eV. Of that relaxation, 0.13 eV is the correction for the cell's size, mostly for the ions' polarisation beyond it. The motion and its forces are only those within the cell. By the forces that set off that motion, the phonons' mean energy is 138 meV, and so the Huang–Rhys factor is 4.4. That makes the band 0.68 eV wide at half its height in the cold, and 0.68 eV at 300 K. The two states' parabolas cross 6.3 eV up, which is the classical barrier to capture without light. Any error in DD-RSH-CAM's gap passes into these energies. Stiff modes rule the phonons' mean energy, so the Huang–Rhys factor is a lower bound. This isn't the light of a transition within V's own d or f shells, which wasn't calculated. This hybrid's light, as it's calculated here, wasn't checked against measurement.", "Each layer's mean position in its plane was held, since in a supercell one defect can make whole layers slide, as it couldn't in a large crystal. Where V has a partly filled d or f shell, its levels are less sure, since its starting structures and spins come from semilocal functionals, and a hybrid too can misplace such a shell. That near the conduction-band bottom, and at so high a charge, (−1/−2) may not lie in the gap at all, given the error of the correction for the cell's size."]}, "run_times": ["HSE06 single point, with a search for lower states, in our DFT code (96 atoms): 127 s on 8 vCPUs (AMD EPYC).", "HSE06 relaxation, with a search for lower states, in our DFT code, 2 runs (96 atoms): 59 to 644 s each on 8 vCPUs (AMD EPYC, Intel Xeon).", "HSE06 band edges of the host in our DFT code (4 atoms): 4 s on 16 vCPUs (AMD EPYC).", "HSE06 relaxation, with a search for lower states, in our DFT code, 9 runs (96 atoms): 13 to 43 s each on one H200.", "DD-RSH-CAM single point, with a search for lower states, in our DFT code (96 atoms): 214 s on 8 vCPUs (AMD EPYC).", "DD-RSH-CAM relaxation, with a search for lower states, in our DFT code, 2 runs (96 atoms): 92 to 816 s each on 8 vCPUs (AMD EPYC, Intel Xeon).", "DD-RSH-CAM band edges of the host in our DFT code (4 atoms): 5 s on 16 vCPUs (AMD EPYC).", "DD-RSH-CAM relaxation, with a search for lower states, in our DFT code, 11 runs (96 atoms): 22 to 76 s each on one H200.", "HSE06 single point, with a search for lower states, in our DFT code (96 atoms): 13 s on one H200.", "DD-RSH-CAM single point, with a search for lower states, in our DFT code (96 atoms): 22 s on one H200.", "HSE06 single point of a reference in our DFT code, 2 runs (1 to 12 atoms): 19 to 29 s each on 8 vCPUs (AMD EPYC).", "r²SCAN+rVV10 single point, with a search for lower states, in our DFT code, 5 runs (96 atoms): 46 to 87 s each on 8 vCPUs (AMD EPYC).", "r²SCAN+rVV10 single point of a reference in our DFT code, 2 runs (1 to 12 atoms): 4 to 7 s each on 8 vCPUs (AMD EPYC).", "G₀W₀ of the host in our DFT code (4 atoms): 4 s on 32 vCPUs (AMD EPYC).", "G₀W₀ of a doped supercell in our DFT code (96 atoms): 37 s on 16 vCPUs (AMD EPYC)."]}